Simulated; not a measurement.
{"series": "The ions of TaFₙ(OH), in the gas", "what_changes": "the number of F ligands, n", "about": "These values are gathered from the members' own records, and the series may have further members that aren't given here. A pair of members is compared in the methods that have both. The methods disagree on it if two put it in opposite orders, each by more than any stated margin, and it's otherwise too close to tell if one is within that margin. Signs are counted likewise. A percentage is null where the mean size is within the margin. Agreement between methods doesn't show that they're right.", "quantities": [{"quantity": "the vertical ionisation energy, in eV", "methods_and_checks": ["Single points in PySCF, in a triple-zeta basis with diffuse functions (quadruple zeta for CCSD(T)), on ωB97X-D3(BJ) structures, with a shared spin–orbit shift and, unless the value is vertical, zero-point energy. A member may never have been made. The check that follows covers only the members that are marked as within it. On 24 measured vertical ionisation energies of transition metals' compounds (d⁰ and d¹⁰ halides and oxides, metallocenes and two carbonyls), ωB97M-V is off by a mean of 0.22 eV (2.3%), which passes the limit of 5% that was set beforehand, as do its trends."], "members": [{"member": "Ta(OH)", "note": "In the reference determinant of CCSD(T), Ta(OH) is a mixture of spins (⟨S²⟩ is 2.20, against 2.00 for a pure triplet), which makes CCSD(T) and B2GP-PLYP-D3(BJ) less sure.", "ωB97M-V": 6.98, "PBE0-D3(BJ)": 6.71, "r²SCAN-D4": 6.59, "B2GP-PLYP-D3(BJ)": 6.81, "CCSD(T)": 6.97}, {"member": "TaF(OH)", "note": "The methods disagree on the spin of TaF(OH): the doublet is lower in ωB97M-V, by up to 0.16 eV. The relaxed TaF(OH) is taken as the quartet in every method.", "ωB97M-V": 7.64, "PBE0-D3(BJ)": 7.77, "r²SCAN-D4": 7.72, "B2GP-PLYP-D3(BJ)": 7.58, "CCSD(T)": 7.65}, {"member": "TaF2(OH)", "ωB97M-V": 7.68, "PBE0-D3(BJ)": 7.51, "r²SCAN-D4": 7.37, "B2GP-PLYP-D3(BJ)": 7.57, "CCSD(T)": 7.64}, {"member": "TaF3(OH)", "ωB97M-V": 8.5, "PBE0-D3(BJ)": 8.49, "r²SCAN-D4": 8.39, "B2GP-PLYP-D3(BJ)": 8.39, "CCSD(T)": 8.41}, {"member": "TaF4(OH)", "note": "In r²SCAN-D4, TaF4(OH)⁺ at the neutral's structure slid away from the electronic state that it started in.", "ωB97M-V": 13.72, "PBE0-D3(BJ)": 13.46, "r²SCAN-D4": 13.05, "B2GP-PLYP-D3(BJ)": 13.76, "CCSD(T)": 13.82}], "agreement": {"margin": 0.05, "all methods": {"on_each_member's_sign": {"agree": 5, "disagree": 0}, "on_each_pair's_order": {"agree": 9, "disagree": 0, "too_close_to_tell": 1}}, "PBE0-D3(BJ) against ωB97M-V": {"on_each_member's_sign": {"agree": 5, "disagree": 0}, "on_each_pair's_order": {"agree": 9, "disagree": 0, "too_close_to_tell": 1}, "mean_difference": -0.116, "mean_absolute_difference_as_percent_of_the_mean_size": 1.9, "mean_absolute_difference_in_changes_between_members_as_percent_of_their_mean_size": 7.3}, "r²SCAN-D4 against ωB97M-V": {"on_each_member's_sign": {"agree": 5, "disagree": 0}, "on_each_pair's_order": {"agree": 9, "disagree": 0, "too_close_to_tell": 1}, "mean_difference": -0.28, "mean_absolute_difference_as_percent_of_the_mean_size": 3.5, "mean_absolute_difference_in_changes_between_members_as_percent_of_their_mean_size": 12.4}, "B2GP-PLYP-D3(BJ) against ωB97M-V": {"on_each_member's_sign": {"agree": 5, "disagree": 0}, "on_each_pair's_order": {"agree": 9, "disagree": 0, "too_close_to_tell": 1}, "mean_difference": -0.082, "mean_absolute_difference_as_percent_of_the_mean_size": 1.1, "mean_absolute_difference_in_changes_between_members_as_percent_of_their_mean_size": 3.3}, "CCSD(T) against ωB97M-V": {"on_each_member's_sign": {"agree": 5, "disagree": 0}, "on_each_pair's_order": {"agree": 9, "disagree": 0, "too_close_to_tell": 1}, "mean_difference": -0.006, "mean_absolute_difference_as_percent_of_the_mean_size": 0.6, "mean_absolute_difference_in_changes_between_members_as_percent_of_their_mean_size": 3.0}}}, {"quantity": "the adiabatic ionisation energy, in eV", "methods_and_checks": ["Single points in PySCF, in a triple-zeta basis with diffuse functions (quadruple zeta for CCSD(T)), on ωB97X-D3(BJ) structures, with a shared spin–orbit shift and, unless the value is vertical, zero-point energy. A member may never have been made. Each ion has the lowest form that any start reached. Other isomers weren't searched for, and may lie lower. The check that follows covers only the members that are marked as within it. On 23 measured adiabatic ionisation energies of transition metals' compounds (small oxides, carbonyls, Cp compounds and three monofluorides), ωB97M-V is off by a mean of 0.22 eV (2.9%), which passes the limit of 5% that was set beforehand, as do its trends."], "members": [{"member": "Ta(OH)", "note": "In the reference determinant of CCSD(T), Ta(OH) is a mixture of spins (⟨S²⟩ is 2.20, against 2.00 for a pure triplet), which makes CCSD(T) and B2GP-PLYP-D3(BJ) less sure. The doublet of Ta(OH)⁺ lies too close to its quartet to be sure of its spin.", "ωB97M-V": 6.95, "PBE0-D3(BJ)": 6.66, "r²SCAN-D4": 6.55, "B2GP-PLYP-D3(BJ)": 6.78, "CCSD(T)": 6.95}, {"member": "TaF(OH)", "note": "The methods disagree on the spin of TaF(OH): the doublet is lower in ωB97M-V, by up to 0.16 eV. The relaxed TaF(OH) is taken as the quartet in every method.", "ωB97M-V": 7.27, "PBE0-D3(BJ)": 7.37, "r²SCAN-D4": 7.31, "B2GP-PLYP-D3(BJ)": 7.29, "CCSD(T)": 7.39}, {"member": "TaF2(OH)", "ωB97M-V": 7.58, "PBE0-D3(BJ)": 7.39, "r²SCAN-D4": 7.27, "B2GP-PLYP-D3(BJ)": 7.48, "CCSD(T)": 7.57}, {"member": "TaF3(OH)", "ωB97M-V": 7.0, "PBE0-D3(BJ)": 6.96, "r²SCAN-D4": 6.92, "B2GP-PLYP-D3(BJ)": 6.93, "CCSD(T)": 6.98}, {"member": "TaF4(OH)", "ωB97M-V": 11.53, "PBE0-D3(BJ)": 11.43, "r²SCAN-D4": 11.4, "B2GP-PLYP-D3(BJ)": 11.55, "CCSD(T)": 11.58}], "agreement": {"margin": 0.05, "all methods": {"on_each_member's_sign": {"agree": 5, "disagree": 0}, "on_each_pair's_order": {"agree": 8, "disagree": 0, "too_close_to_tell": 2}}, "PBE0-D3(BJ) against ωB97M-V": {"on_each_member's_sign": {"agree": 5, "disagree": 0}, "on_each_pair's_order": {"agree": 8, "disagree": 0, "too_close_to_tell": 2}, "mean_difference": -0.104, "mean_absolute_difference_as_percent_of_the_mean_size": 1.8, "mean_absolute_difference_in_changes_between_members_as_percent_of_their_mean_size": 9.5}, "r²SCAN-D4 against ωB97M-V": {"on_each_member's_sign": {"agree": 5, "disagree": 0}, "on_each_pair's_order": {"agree": 8, "disagree": 0, "too_close_to_tell": 2}, "mean_difference": -0.176, "mean_absolute_difference_as_percent_of_the_mean_size": 2.4, "mean_absolute_difference_in_changes_between_members_as_percent_of_their_mean_size": 11.4}, "B2GP-PLYP-D3(BJ) against ωB97M-V": {"on_each_member's_sign": {"agree": 5, "disagree": 0}, "on_each_pair's_order": {"agree": 9, "disagree": 0, "too_close_to_tell": 1}, "mean_difference": -0.06, "mean_absolute_difference_as_percent_of_the_mean_size": 0.9, "mean_absolute_difference_in_changes_between_members_as_percent_of_their_mean_size": 5.1}, "CCSD(T) against ωB97M-V": {"on_each_member's_sign": {"agree": 5, "disagree": 0}, "on_each_pair's_order": {"agree": 9, "disagree": 0, "too_close_to_tell": 1}, "mean_difference": 0.028, "mean_absolute_difference_as_percent_of_the_mean_size": 0.5, "mean_absolute_difference_in_changes_between_members_as_percent_of_their_mean_size": 3.5}}}, {"quantity": "the adiabatic electron affinity, in eV", "methods_and_checks": ["Single points in PySCF, in a triple-zeta basis with diffuse functions (quadruple zeta for CCSD(T)), on ωB97X-D3(BJ) structures, with a shared spin–orbit shift and, unless the value is vertical, zero-point energy. A member may never have been made. Each ion has the lowest form that any start reached. Other isomers weren't searched for, and may lie lower. The check that follows covers only the members that are marked as within it. On 36 measured adiabatic electron affinities of transition metals' compounds (mostly oxides and carbonyls, with only two halides), ωB97M-V is off by a mean of 0.20 eV (9.8%), which passes the limit of 12% that was set beforehand, as do its trends."], "members": [{"member": "Ta(OH)", "note": "In the reference determinant of CCSD(T), Ta(OH) is a mixture of spins (⟨S²⟩ is 2.20, against 2.00 for a pure triplet), which makes CCSD(T) and B2GP-PLYP-D3(BJ) less sure.", "ωB97M-V": 0.44, "PBE0-D3(BJ)": 0.59, "r²SCAN-D4": 0.69, "B2GP-PLYP-D3(BJ)": 0.44, "CCSD(T)": 0.49}, {"member": "TaF(OH)", "note": "The methods disagree on the spin of TaF(OH): the doublet is lower in ωB97M-V, by up to 0.16 eV. The relaxed TaF(OH) is taken as the quartet in every method. The methods disagree on the spin of TaF(OH)⁻: the singlet is lower in r²SCAN-D4, by up to 0.08 eV. The relaxed TaF(OH)⁻ is taken as the triplet in every method.", "ωB97M-V": 1.14, "PBE0-D3(BJ)": 0.84, "r²SCAN-D4": 0.72, "B2GP-PLYP-D3(BJ)": 1.0, "CCSD(T)": 1.09}, {"member": "TaF2(OH)", "ωB97M-V": 0.42, "PBE0-D3(BJ)": 0.53, "r²SCAN-D4": 0.57, "B2GP-PLYP-D3(BJ)": 0.48, "CCSD(T)": 0.54}, {"member": "TaF3(OH)", "ωB97M-V": 1.56, "PBE0-D3(BJ)": 1.34, "r²SCAN-D4": 1.27, "B2GP-PLYP-D3(BJ)": 1.52, "CCSD(T)": 1.66}, {"member": "TaF4(OH)", "ωB97M-V": 0.97, "PBE0-D3(BJ)": 0.89, "r²SCAN-D4": 0.81, "B2GP-PLYP-D3(BJ)": 0.88, "CCSD(T)": 0.96}], "agreement": {"margin": 0.05, "all methods": {"on_each_member's_sign": {"agree": 5, "disagree": 0}, "on_each_pair's_order": {"agree": 7, "disagree": 1, "too_close_to_tell": 2}}, "PBE0-D3(BJ) against ωB97M-V": {"on_each_member's_sign": {"agree": 5, "disagree": 0}, "on_each_pair's_order": {"agree": 8, "disagree": 0, "too_close_to_tell": 2}, "mean_difference": -0.068, "mean_absolute_difference_as_percent_of_the_mean_size": 19.0, "mean_absolute_difference_in_changes_between_members_as_percent_of_their_mean_size": 41.3}, "r²SCAN-D4 against ωB97M-V": {"on_each_member's_sign": {"agree": 5, "disagree": 0}, "on_each_pair's_order": {"agree": 7, "disagree": 1, "too_close_to_tell": 2}, "mean_difference": -0.094, "mean_absolute_difference_as_percent_of_the_mean_size": 28.0, "mean_absolute_difference_in_changes_between_members_as_percent_of_their_mean_size": 59.7}, "B2GP-PLYP-D3(BJ) against ωB97M-V": {"on_each_member's_sign": {"agree": 5, "disagree": 0}, "on_each_pair's_order": {"agree": 9, "disagree": 0, "too_close_to_tell": 1}, "mean_difference": -0.042, "mean_absolute_difference_as_percent_of_the_mean_size": 7.3, "mean_absolute_difference_in_changes_between_members_as_percent_of_their_mean_size": 16.4}, "CCSD(T) against ωB97M-V": {"on_each_member's_sign": {"agree": 5, "disagree": 0}, "on_each_pair's_order": {"agree": 9, "disagree": 0, "too_close_to_tell": 1}, "mean_difference": 0.042, "mean_absolute_difference_as_percent_of_the_mean_size": 7.3, "mean_absolute_difference_in_changes_between_members_as_percent_of_their_mean_size": 15.1}}}, {"quantity": "the peak of the total cross section for ionisation by electrons, in Å²", "methods_and_checks": ["The binary-encounter-Bethe (BEB) model, on PySCF's Hartree–Fock orbitals with its threshold moved to DFT's ionisation energy, or on G₀W₀'s levels from ωB97X-D3(BJ). Both have core potentials beyond Ne. On 1 measured peak cross section of a transition metal's compound, BEB on Hartree–Fock's levels is off by 0.30 Å² (2.0%), but that is too few to judge."], "members": [{"member": "Ta(OH)", "note": "In the reference determinant of CCSD(T), Ta(OH) is a mixture of spins (⟨S²⟩ is 2.20, against 2.00 for a pure triplet), which makes CCSD(T) and B2GP-PLYP-D3(BJ) less sure.", "BEB on Hartree–Fock's levels": 7.76, "BEB on G₀W₀'s levels": 9.46}, {"member": "TaF(OH)", "note": "The methods disagree on the spin of TaF(OH): the doublet is lower in ωB97M-V, by up to 0.16 eV. The relaxed TaF(OH) is taken as the quartet in every method.", "BEB on Hartree–Fock's levels": 8.05, "BEB on G₀W₀'s levels": 9.07}, {"member": "TaF2(OH)", "BEB on Hartree–Fock's levels": 7.99, "BEB on G₀W₀'s levels": 9.44}, {"member": "TaF3(OH)", "BEB on Hartree–Fock's levels": 8.1, "BEB on G₀W₀'s levels": 9.81}, {"member": "TaF4(OH)", "BEB on Hartree–Fock's levels": 8.43, "BEB on G₀W₀'s levels": 10.3}], "agreement": {"BEB on G₀W₀'s levels against BEB on Hartree–Fock's levels": {"on_each_member's_sign": {"agree": 5, "disagree": 0}, "on_each_pair's_order": {"agree": 7, "disagree": 3}, "mean_difference": 1.55, "mean_absolute_difference_as_percent_of_the_mean_size": 19.2, "mean_absolute_difference_in_changes_between_members_as_percent_of_their_mean_size": 135.2}}}, {"quantity": "the mean static electronic polarisability, in Å³", "methods_and_checks": ["ωB97M-V without its VV10 term, in PySCF, with all electrons in x2c-TZVPPall and diffuse functions. The polarisability is the electronic part alone, from the dipole in small static fields. The check that follows covers only the members that are marked as within it. On 16 measured polarisabilities (of hydrides, halides, three metallocenes and OsO4), ωB97M-V is off by a mean of 0.31 Å³ (3.6%), which passes the limit of 6% that was set beforehand, as do its trends."], "members": [{"member": "Ta(OH)", "note": "In the reference determinant of CCSD(T), Ta(OH) is a mixture of spins (⟨S²⟩ is 2.20, against 2.00 for a pure triplet), which makes CCSD(T) and B2GP-PLYP-D3(BJ) less sure.", "ωB97M-V": 12.4}, {"member": "TaF(OH)", "note": "The methods disagree on the spin of TaF(OH): the doublet is lower in ωB97M-V, by up to 0.16 eV. The relaxed TaF(OH) is taken as the quartet in every method.", "ωB97M-V": 8.53}, {"member": "TaF2(OH)", "ωB97M-V": 8.19}, {"member": "TaF3(OH)", "ωB97M-V": 6.81}, {"member": "TaF4(OH)", "ωB97M-V": 6.56}]}]}